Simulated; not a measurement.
{"formula": "CrAu5", "space_group": "Cmmm", "property": "magnetic ground state among collinear orders", "method": {"name": "r²SCAN", "program": "dft", "known_error": "On metals of V to Ni other than oxides and halides in our tests, it told rightly whether a magnet has a net moment or is an antiferromagnet in 82 of 96, made strong magnets' net moments 14% too large on average, and gave moments to 13 of 22 that have no magnetic order. Its competing phases and elements may have used one too. Put on one zero, their energies agreed within 0.13 meV per atom in nine of ten, but about one magnetic run in fifty ended in another state."}, "notes": ["The moments are spins alone, and a site's is that within a sphere whose radius is about 0.4 of its atom's shortest bond.", "A label such as Au1 counts that element's sites, in the structure's order.", "The values with spin–orbit coupling rest on a further run, with no atom moved and the spins started along c. All the others leave it out.", "r²SCAN puts the magnetic metals Cr, Fe and Co too low in energy beside many of their compounds, so one that has been made can seem unstable, most of all where that element is among its competing phases.", "r²SCAN can give a metal moments that are too large, or that the real one lacks, and can choose the wrong order."], "caution": "Some of these results are doubtful; see the notes after them.", "values": {"magnetic_order": "antiferromagnetic", "kind_of_order_is_decided_in_this_method": true, "net_moment_μB_per_formula_unit": 0.0, "site_moments_μB": {"Cr": [3.83, -3.83], "Au1": [0.07, -0.07], "Au2": [0.07, -0.07], "Au3": [0.03, -0.03]}, "with_spin_orbit": {"sizes_of_spin_moments_μB": {"Cr": 3.8}}, "without_it_on_the_same_k_points": {"sizes_of_spin_moments_μB": {"Cr": 3.82}}, "list_of_orders": [{"order": "the ground state's order (spins opposed in none of the Cr–Cr pairs at 4.09 Å and all at 6.49 Å)", "energy_meV_per_magnetic_atom": -16.3}, {"order": "parallel spins", "energy_meV_per_magnetic_atom": 0}, {"order": "spins opposed in all of the Cr–Cr pairs at 4.09 Å and half at 6.49 Å", "energy_meV_per_magnetic_atom": 31}, {"order": "spins opposed in half of the Cr–Cr pairs at 4.09 Å and half at 6.49 Å", "energy_meV_per_magnetic_atom": 42}]}, "structure": {"cell": {"a": 4.147, "b": 12.376, "c": 4.02}, "sites": [["Cr", "2a", 0, 0, 0], ["Au", "2c", 0.5, 0, 0.5], ["Au", "4i", 0, 0.3366, 0], ["Au", "4j", 0, 0.1636, 0.5]], "relaxed_in": "r²SCAN", "starting_structure": "a calculated one from the Alexandria database"}, "ground_state": {"method": "r²SCAN", "program": "dft", "energy_above_hull_meV_per_atom": 10}, "notes_on_the_results": {"notes": ["By their coarse meshes of k-points, the list's energies can be several meV off.", "Spins are parallel out to 5.78 Å, and opposed in all of the Cr–Cr pairs at 6.53 Å and in all at 7.66 Å. The spins form alternating (010) layers, 6.2 Å apart.", "This is the lowest state found from six collinear starts. The list's distances and energies, per Cr, are from rougher runs with fewer k-points, on the structure relaxed from parallel spins. With the two compared states relaxed and with the full k-points, this state lies 31 meV per Cr below parallel spins. The list leaves out further states, from +53 up."]}}